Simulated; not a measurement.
{"formula": "HgZn2Se3", "space_group": "Cc", "property": "effective masses", "method": {"name": "r²SCAN+rVV10 without spin–orbit coupling or phonons, as the bare bands' conductivity masses, averaged over each edge's carriers at 300 K", "program": "The DFT code and BoltzTraP2 26.3.1", "known_error": "In our tests against HSE06 with spin–orbit coupling, r²SCAN's mean masses were 8% off for the electrons of 12 semiconductors and 13% off for the holes of nine, which were mostly too light."}, "notes": ["A carrier's mass is the harmonic mean over directions.", "The distance to the next band is the least at one k-point, among the states within 0.1 eV of the edge.", "Spin–orbit coupling on its heavy atoms can change the masses markedly.", "The remaining notes are on the crystal's structure and ground state.", "Without spin–orbit coupling, a narrow gap in r²SCAN+rVV10 of a compound of Sb, Te, Hg or Tl can be too wide as well as too narrow.", "With spin–orbit coupling a gap in r²SCAN+rVV10 is usually too narrow, so it needn't be nearer the real one than the gap without."], "structure": {"cell": {"a": 7.094, "b": 12.335, "c": 7.073, "beta": 109.09}, "sites": [["Hg", "4a", 0, 0.0873, 0], ["Zn", "4a", 0.0025, 0.417, 0.0037], ["Zn", "4a", 0.0034, 0.2545, 0.5056], ["Se", "4a", 0.1055, 0.4184, 0.3698], ["Se", "4a", 0.1379, 0.2629, 0.8726], ["Se", "4a", 0.1405, 0.0947, 0.3961]], "relaxed_in": "r²SCAN+rVV10", "starting_structure": "a calculated one from the Alexandria database"}, "values": {"electron_mass_mₑ": 0.088, "electron_masses_by_direction_mₑ": {"at 9° from the normal to the bc plane": 0.085, "along b": 0.088, "at 9° from c": 0.092}, "electron_density_of_states_mass_mₑ": 0.082, "effective_density_of_conduction_states_at_300_K_per_cm3": 5.9e+17, "conduction_bottom_at": "Γ", "distance_to_the_next_conduction_band_eV": 1.19, "hole_mass_mₑ": 0.68, "hole_masses_by_direction_mₑ": {"at 13° from the normal to the ab plane": 0.51, "at 13° from a": 0.73, "along b": 0.97}, "hole_density_of_states_mass_mₑ": 1.4, "effective_density_of_valence_states_at_300_K_per_cm3": 4.3e+19, "valence_top_at": "Γ", "distance_to_the_next_valence_band_eV": 0.0}, "ground_state": {"method": "r²SCAN+rVV10", "program": "dft", "energy_above_hull_meV_per_atom": 15, "magnetic_order": "none"}, "run_times": {"this_property": ["r²SCAN+rVV10 single point with band energies, 6 runs (12 atoms, 100 k-points): from 16 s (bands at 64 k-points) to 38 s (bands at 259 k-points) on 16 vCPUs (AMD EPYC), summing to 2.8 min.", "BoltzTraP2, band interpolation and Boltzmann transport (12 atoms, 4 bands, 704 irreducible k-points): 33 s on 4 vCPUs (AMD EPYC).", "Together these used 47 vCPU-minutes."]}}